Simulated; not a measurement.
{"formula": "CdP4", "space_group": "P2_1/c", "property": "point defect", "of": {"defect": "interstitial H"}, "method": {"name": "r²SCAN supercell at one k-point, searched from several starting structures in PBEsol, corrected for its size, and set against HSE06's band edges", "program": "VASP 6.6.1, with our DFT code for the band edges and the permittivity, and pydefect 0.10.1 for the correction"}, "notes": ["Charges from +1 to −1 were calculated, in a supercell of 50 atoms whose images lie 10.0 Å apart. There, at one mean-value k-point, away from Γ, VASP relaxed 14 defect structures with PBEsol, and then, with r²SCAN, the best at each charge that the defect held. A relaxation stops, often at its first step in the second functional, once it is predicted to gain under 4 meV more in the first or 8 meV in the second, and that gain is counted. One that runs out of steps may have up to 50 meV left. The size correction (after Kumagai and Oba) uses a static permittivity of 16 to 26 by axis.", "H₂ is taken as no richer than at 1000 K and 1 bar, and all else is at 0 K.", "Only its likeliest places were calculated, so a lower one may have been missed. Only the nearest neighbours are listed, so longer bonds may be left out."], "structure": {"cell": {"a": 5.289, "b": 5.176, "c": 7.66, "beta": 99.41}, "sites": [["Cd", "2a", 0, 0, 0], ["P", "4e", 0.2623, 0.2104, 0.7519], ["P", "4e", 0.3995, 0.602, 0.1003]], "relaxed_in": "r²SCAN", "starting_structure": "a measured one from the Crystallography Open Database"}, "values": {"host_band_gap_eV": 1.03, "stable_charges": [1, -1], "transition_levels": [{"charges": "+1/-1", "above_valence_band_eV": 0.54, "below_conduction_band_eV": 0.49}], "formation_energy_with_fermi_level_at_valence_band_top_eV": {"+1": 1.04, "-1": 2.13}, "formation_energy_with_fermi_level_in_mid_gap_eV": 1.56, "growth_for_these_energies": {"favours_the_defect": "most", "chemical_potentials_from_elements_at_0_K_eV": {"H": -0.71}, "in_equilibrium_with": ["H₂ gas at 1000 K and 1 bar"]}}, "ground_state": {"method": "r²SCAN", "program": "our DFT code", "energy_above_hull_meV_per_atom": 0, "magnetic_order": "none"}, "repeats": [{"of": "the study of a defect", "report": ["With r²SCAN, our DFT code recomputed the charge states that are stable or nearly so, on VASP's structures, with its own PAW files and elemental energies. The conditions of growth, the permittivity and HSE06's shift of the band edges weren't recomputed. Our DFT code's orbitals weren't examined, so VASP's runs decide which states count, and which of them move with a band edge. VASP's values are in brackets. Counting from the valence-band top, it has (+1/−1) at 0.54 eV (0.54 eV). The defect's formation energy in mid-gap is 1.57 eV (1.56 eV), and its cost as H⁺ at the valence-band top is 1.06 eV (1.04 eV)."], "run_times": {"this_calculation": ["Our DFT code, r²SCAN single point, 4 runs (1 k-point): from 16 s (50 atoms) to 35 s (51 atoms, spin-polarised) on 4 vCPUs (AMD EPYC), summing to 87 s.", "pydefect, finite-size charge corrections, 2 runs: 2 to 3 s each on 4 vCPUs (AMD EPYC).", "Our DFT code, r²SCAN single point with band energies (10 atoms, 90 k-points, bands at 26 k-points): 13 s on 4 vCPUs (AMD EPYC).", "Together these used 7.0 vCPU-minutes."]}}], "notes_on_the_results": {"notes": ["Aligned by the mean electrostatic potential, HSE06's valence-band top lies 0.24 eV below r²SCAN's, and its conduction-band bottom 0.17 eV above r²SCAN's, whose gap is 0.62 eV with the supercell's settings. Unless it is said below, a deep level stays put while those edges move, so its depth changes by that edge's shift.", "The level (+1/−1) takes more than one electron at once (negative U), and there the charge 0 lies 0.47 eV higher by a hydrogen-like estimate.", "At a charge of +1, it has 1 P at 1.42 Å. At a charge of −1, it has 1 P at 1.40 Å.", "H is bonded at −1 as it is at +1, so it isn't a hydride there, and the two electrons are on the host.", "The remaining notes are on the crystal's structure and ground state.", "At its size, the gap in r²SCAN is typically 20 to 40% too narrow, by our tests, and can be under half the real one."], "on_the_method": {"known_error": "This sort of defect wasn't checked systematically, but donors' levels deeper than 0.1 eV were 0.4 eV from measured ones on average, and anion vacancies' 0.6 eV; formation energies were 0.5 eV off for Schottky and Frenkel pairs, nearly all in halides, and a like calculation of neutral oxygen vacancies was 0.8 eV off."}}, "run_times": {"this_property": ["Our DFT code, r²SCAN single point (10 atoms, 48 k-points): 8 s on 4 vCPUs (AMD EPYC).", "Our DFT code, HSE06 single point with band energies (10 atoms, 72 k-points, bands at 5 k-points): 91 s on 16 vCPUs (AMD EPYC).", "Our DFT code, r²SCAN single point with band energies (10 atoms, 90 k-points, bands at 4 k-points): 10 s on 4 vCPUs (AMD EPYC).", "Our DFT code, r²SCAN DFPT Γ-point phonons, permittivity and Born charges with their ground state (10 atoms, 120 k-points, 486-point k-mesh for the density and further k-points of its own for the field's response): 78 s on 16 vCPUs (AMD EPYC).", "Our DFT code, r²SCAN DFPT Γ-point phonons with their ground state (10 atoms, 420 k-points): 64 s on 16 vCPUs (AMD EPYC).", "pydefect, finite-size charge corrections, 14 runs: 2 to 3 s each on 4 vCPUs, summing to 31 s.", "Its runs, timed or not, include those on the perfect crystal, and any on an element, but not those behind its hull of competing phases."]}}